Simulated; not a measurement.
{"formula": "Hf(H2PO4)(PO4)·2H2O", "space_group": "P2_1", "property": "refractive index and optical absorption", "method": {"name": "r²SCAN+rVV10 by independent particles, moved to HSE06's gap, without excitons, local fields, phonons or spin–orbit coupling", "program": "dft", "known_error": "In our tests on 54 crystals with direct gaps over 1.2 eV, it missed the refractive index measured below the gap by 3% on average, while Abbe numbers were about a quarter too high, and absorption near the edge was often only half the measured."}, "notes": ["Local fields would lower the index and the absorption most for light polarised perpendicular to its layers. In our tests on four layered semiconductors, that index less the one within the layers was 0.2 to 0.6 too high, so a large birefringence may be half the real one, and a small one many times too small or of the wrong sign.", "The onsets share the error of HSE06's gap. In our tests on 19 crystals other than halides to which it gave over 6 eV, HSE06 missed the measured gap, mostly an edge of absorption, by 0.65 eV on average, and was usually too narrow.", "The remaining notes are on the crystal's structure and ground state.", "The gap in r²SCAN+rVV10 is typically 20 to 30% too narrow, by our tests."], "caution": "Some of these results are doubtful; see the notes after them.", "values": {"refractive_index_at_long_wavelengths": 1.56, "electronic_permittivity": 2.43, "refractive_index_at_589_nm": 1.57, "refractive_index_at_589_nm_by_polarisation": {"along b": 1.56, "nearly perpendicular to the ab plane": 1.57, "at 8° from a": 1.59}, "birefringence_at_long_wavelengths": 0.022, "birefringence_at_589_nm": 0.023, "abbe_number": 67, "onset_of_direct_absorption_at_1_per_μm_eV": 7.45, "onset_above_band_gap_eV": 0.13, "onset_of_direct_absorption_at_10_per_μm_eV": 7.6, "direct_absorption_at_589_nm_per_μm": 0, "efficiency_of_an_ideal_solar_cell_0.5_μm_thick_by_direct_absorption_percent": 0.0}, "structure": {"cell": {"a": 5.355, "b": 6.568, "c": 12.217, "beta": 100.97}, "sites": [["Hf", "2a", 0.1819, -0.0028, 0.3701], ["H", "2a", -0.0567, 0.1453, 0.9717], ["H", "2a", 0.0057, 0.0756, 0.0953], ["H", "2a", 0.1091, 0.4045, 0.1289], ["H", "2a", 0.168, 0.5719, 0.2223], ["H", "2a", 0.3554, 0.074, 0.0399], ["H", "2a", 0.5158, 0.9059, 0.8141], ["P", "2a", 0.2453, 0.4961, 0.4421], ["P", "2a", 0.3802, 0.5879, 0.8069], ["O", "2a", 0.0827, 0.5003, 0.5322], ["O", "2a", 0.1129, 0.5022, 0.7727], ["O", "2a", 0.0661, 0.1637, 0.0418], ["O", "2a", 0.1855, 0.6821, 0.3651], ["O", "2a", 0.186, 0.3077, 0.3689], ["O", "2a", 0.2131, 0.5244, 0.1529], ["O", "2a", 0.3548, 0.8238, 0.7952], ["O", "2a", 0.4655, 0.5287, 0.9324], ["O", "2a", 0.4298, 0.0042, 0.259], ["O", "2a", 0.4733, -0.0029, 0.5027]], "relaxed_in": "r²SCAN+rVV10", "starting_structure": "a calculated one from the Materials Project"}, "ground_state": {"method": "r²SCAN+rVV10", "program": "dft", "energy_above_hull_meV_per_atom": 12, "magnetic_order": "none"}, "notes_on_the_results": {"notes": ["Every transition is moved up by 1.26 eV, which makes the least direct gap 7.32 eV, as in HSE06. That is also its band gap, to within 0.02 eV.", "The transition across r²SCAN+rVV10's least direct gap, at Γ, is weak: its Kane energy 2|p|²/m is 0.01 eV, as a mean over polarisations. That is summed over the 2 transitions within about 0.03 eV of the lowest. The first transition at that point whose mean Kane energy is 1 eV or more lies 0.76 eV higher.", "Some polarisation reaches 1 per μm at 7.39 eV, and at 7.56 eV all of them do, a spread of 0.17 eV. The first polarisation lies at 4° from a and the last nearly perpendicular to the ab plane, 89° apart.", "Up to 14 eV, the mean ε₂, smoothed, has peaks of 2.3 at 8.3 eV, 1.5 at 9.3 eV and 2.5 at 12.5 eV.", "Spin–orbit coupling, which is left out, narrows the least direct gap by 0.08 eV, and may move the onsets by as much."]}, "run_times": {"this_property": ["HSE06 single point with band energies (38 atoms, 18 k-points, bands at 8 k-points): 72 s on 16 vCPUs (AMD EPYC).", "r²SCAN+rVV10 single point with independent-particle optics, 2 runs (38 atoms, 48 k-points): 29 s (1 k-point for the optics, 80 empty bands) and 5.0 min (115 empty bands) on 16 vCPUs (AMD EPYC).", "Together these used 1.8 vCPU-hours."]}}